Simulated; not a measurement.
{"series": "Bi through openings in monolayer 1T-PtSe₂", "what_changes": "the opening", "about": "These values are gathered from the members' own records, and the series may have further members that aren't given here. A pair of members is compared in the methods that have both. The methods disagree on it if two put it in opposite orders, each by more than any stated margin, and it's otherwise too close to tell if one is within that margin. Signs are counted likewise. A percentage is null where the mean size is within the margin. Agreement between methods doesn't show that they're right.", "quantities": [{"quantity": "the barrier for one neutral atom to pass through, from where it lands on the upper face (0 where it falls into the opening; a low one can hide a deep trap, as it leaves out the energy to get away), in eV", "methods_and_checks": ["Plane-wave PAW DFT in our DFT code, on a neutral, free-standing sheet. r²SCAN+rVV10 (in TaS₂ and NbS₂, rev-vdW-DF2) relaxed the minima and paths, which the learned potential PET-MAD-S 1.6 proposed, and the other functionals are single points at its structures. The barriers are unchecked, as we found no measured one for a metal's passage through a known opening. Against related measurements, mostly on supported sheets or bulk crystals, r²SCAN+rVV10 missed two of our marks. Taking a top under the free atom's energy plus 0.3 eV as passable, it gave 4 of 5 reported outcomes (3 of them inferred with DFT's help), but not the only one that was blocked, Au at bilayer silica. For K on graphene it gave a binding 46% (0.46 eV) stronger, and a height just over 7% lower, than those on graphite, against marks of 25% and 7%. It met our marks on 6 bond lengths in graphene's holes (1.2% off on average; 4 are EXAFS fits of N-doped carbon powders) and on adatoms' sites and magnetism (5 of 6 right, but not Co's site). The search can miss a lower path or minimum. A second one, with other random starts and twice the effort, moved 5 of 58 random cases' barriers by over 0.1 eV: one down by 0.4 eV (53%), and four up by 8 to 14%. Another learned potential led DFT to a barrier over 0.1 eV lower in 2 of 27 (by 4 to 5%), and to such a deeper minimum in 1 of 28 (by 7% of its binding). Cells about twice as large moved 10 barriers by 0.05 eV on average (1.5% of their mean, but 45% of the smallest), and their binding energies by up to 7%, though the cases that depend most on the k-mesh weren't among them. In 4 cases VASP, on the same structures, differed by up to 0.02 eV in the barrier (at most 8%) and up to 0.13 eV in the binding energy (29% of that one)."], "members": [{"member": "no defect", "note": "The finer k-mesh moved r²SCAN+rVV10's binding energy from 1.03 to 0.78 eV, so it probably depends on the cell's size too.", "r²SCAN+rVV10": 2.7, "HSE06+rVV10": 2.86, "rev-vdW-DF2": 2.42, "RPBE": 2.42}, {"member": "one Pt vacancy", "r²SCAN+rVV10": 1.43, "HSE06+rVV10": 1.65, "rev-vdW-DF2": 1.17, "RPBE": 1.21}, {"member": "one Se vacancy in the upper face", "note": "The finer k-mesh moved r²SCAN+rVV10's binding energy from 3.15 to 3.56 eV, so it probably depends on the cell's size too. The finer k-mesh moved r²SCAN+rVV10's barrier from 2.86 to 3.34 eV, so it probably depends on the cell's size too.", "r²SCAN+rVV10": 3.34, "HSE06+rVV10": 3.48, "rev-vdW-DF2": 2.88, "RPBE": 2.62}, {"member": "two Se vacancies, one in each face and as close as they can be", "note": "In r²SCAN+rVV10 the opening holds the atom 3.1 eV more tightly than the perfect sheet does, so getting away costs more than passing. The finer k-mesh moved r²SCAN+rVV10's binding energy from 3.56 to 3.91 eV, so it probably depends on the cell's size too.", "r²SCAN+rVV10": 1.83, "HSE06+rVV10": 1.77, "rev-vdW-DF2": 1.74, "RPBE": 1.75}], "agreement": {"margin": 0.1, "all methods": {"on_each_member's_sign": {"agree": 4, "disagree": 0}, "on_each_pair's_order": {"agree": 6, "disagree": 0}}, "HSE06+rVV10 against r²SCAN+rVV10": {"on_each_member's_sign": {"agree": 4, "disagree": 0}, "on_each_pair's_order": {"agree": 6, "disagree": 0}, "mean_difference": 0.115, "mean_absolute_difference_as_percent_of_the_mean_size": 6.2, "mean_absolute_difference_in_changes_between_members_as_percent_of_their_mean_size": 13.0}, "rev-vdW-DF2 against r²SCAN+rVV10": {"on_each_member's_sign": {"agree": 4, "disagree": 0}, "on_each_pair's_order": {"agree": 6, "disagree": 0}, "mean_difference": -0.273, "mean_absolute_difference_as_percent_of_the_mean_size": 11.7, "mean_absolute_difference_in_changes_between_members_as_percent_of_their_mean_size": 17.1}, "RPBE against r²SCAN+rVV10": {"on_each_member's_sign": {"agree": 4, "disagree": 0}, "on_each_pair's_order": {"agree": 6, "disagree": 0}, "mean_difference": -0.325, "mean_absolute_difference_as_percent_of_the_mean_size": 14.0, "mean_absolute_difference_in_changes_between_members_as_percent_of_their_mean_size": 30.0}}}, {"quantity": "the atom's binding energy in the deepest minimum that was found at the opening with the sheet's atoms in their places, from the free atom (positive where it binds), in eV", "methods_and_checks": ["Plane-wave PAW DFT in our DFT code, on a neutral, free-standing sheet. r²SCAN+rVV10 (in TaS₂ and NbS₂, rev-vdW-DF2) relaxed the minima and paths, which the learned potential PET-MAD-S 1.6 proposed, and the other functionals are single points at its structures. The barriers are unchecked, as we found no measured one for a metal's passage through a known opening. Against related measurements, mostly on supported sheets or bulk crystals, r²SCAN+rVV10 missed two of our marks. Taking a top under the free atom's energy plus 0.3 eV as passable, it gave 4 of 5 reported outcomes (3 of them inferred with DFT's help), but not the only one that was blocked, Au at bilayer silica. For K on graphene it gave a binding 46% (0.46 eV) stronger, and a height just over 7% lower, than those on graphite, against marks of 25% and 7%. It met our marks on 6 bond lengths in graphene's holes (1.2% off on average; 4 are EXAFS fits of N-doped carbon powders) and on adatoms' sites and magnetism (5 of 6 right, but not Co's site). The search can miss a lower path or minimum. A second one, with other random starts and twice the effort, moved 5 of 58 random cases' barriers by over 0.1 eV: one down by 0.4 eV (53%), and four up by 8 to 14%. Another learned potential led DFT to a barrier over 0.1 eV lower in 2 of 27 (by 4 to 5%), and to such a deeper minimum in 1 of 28 (by 7% of its binding). Cells about twice as large moved 10 barriers by 0.05 eV on average (1.5% of their mean, but 45% of the smallest), and their binding energies by up to 7%, though the cases that depend most on the k-mesh weren't among them. In 4 cases VASP, on the same structures, differed by up to 0.02 eV in the barrier (at most 8%) and up to 0.13 eV in the binding energy (29% of that one)."], "members": [{"member": "no defect", "note": "The finer k-mesh moved r²SCAN+rVV10's binding energy from 1.03 to 0.78 eV, so it probably depends on the cell's size too.", "r²SCAN+rVV10": 0.78, "HSE06+rVV10": 1.02, "rev-vdW-DF2": 1.09, "RPBE": 0.21}, {"member": "one Pt vacancy", "r²SCAN+rVV10": 4.88, "HSE06+rVV10": 5.3, "rev-vdW-DF2": 4.57, "RPBE": 3.6}, {"member": "one Se vacancy in the upper face", "note": "The finer k-mesh moved r²SCAN+rVV10's binding energy from 3.15 to 3.56 eV, so it probably depends on the cell's size too. The finer k-mesh moved r²SCAN+rVV10's barrier from 2.86 to 3.34 eV, so it probably depends on the cell's size too.", "r²SCAN+rVV10": 3.56, "HSE06+rVV10": 3.9, "rev-vdW-DF2": 3.54, "RPBE": 2.47}, {"member": "two Se vacancies, one in each face and as close as they can be", "note": "The finer k-mesh moved r²SCAN+rVV10's binding energy from 3.56 to 3.91 eV, so it probably depends on the cell's size too.", "r²SCAN+rVV10": 3.91, "HSE06+rVV10": 4.24, "rev-vdW-DF2": 3.85, "RPBE": 2.82}], "agreement": {"margin": 0.1, "all methods": {"on_each_member's_sign": {"agree": 4, "disagree": 0}, "on_each_pair's_order": {"agree": 6, "disagree": 0}}, "HSE06+rVV10 against r²SCAN+rVV10": {"on_each_member's_sign": {"agree": 4, "disagree": 0}, "on_each_pair's_order": {"agree": 6, "disagree": 0}, "mean_difference": 0.332, "mean_absolute_difference_as_percent_of_the_mean_size": 10.1, "mean_absolute_difference_in_changes_between_members_as_percent_of_their_mean_size": 4.3}, "rev-vdW-DF2 against r²SCAN+rVV10": {"on_each_member's_sign": {"agree": 4, "disagree": 0}, "on_each_pair's_order": {"agree": 6, "disagree": 0}, "mean_difference": -0.02, "mean_absolute_difference_as_percent_of_the_mean_size": 5.3, "mean_absolute_difference_in_changes_between_members_as_percent_of_their_mean_size": 15.0}, "RPBE against r²SCAN+rVV10": {"on_each_member's_sign": {"agree": 4, "disagree": 0}, "on_each_pair's_order": {"agree": 6, "disagree": 0}, "mean_difference": -1.01, "mean_absolute_difference_as_percent_of_the_mean_size": 30.7, "mean_absolute_difference_in_changes_between_members_as_percent_of_their_mean_size": 16.8}}}]}